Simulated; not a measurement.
{"material": "amorphous Ga₀.₆Ge₀.₄O₁.₇ on 4H-SiC", "family": "amorphous insulators on GaN and silicon carbide", "design": {"channel": "4H-SiC", "host": "Ga", "guest": "Ge", "share": 0.4, "nitrogen": 0}, "what": "one periodic stack of amorphous Ga₀.₆Ge₀.₄O₁.₇ and 4H-SiC(0001), with two interfaces", "formula": "Ga24C120Ge16H24O80Si120", "method": "Quenched from the melt with the learned potential PET-MAD, and partly relaxed in r²SCAN with the channel's inner planes held. The barriers use this stack's line-up, HSE06 edges for the channel, and dielectric-dependent PBE0 edges for the vibrating glass. The channel is two mirrored halves, whose backs are capped with hydrogen and face each other across a gap.", "check_against_measurements": {"summary": "Barriers for holes were compared with 18 photoemission values from three groups, mostly of simple oxides on GaN. A change of insulator within one group's values was 0.63 eV off, against 1.03 eV for predicting no change, but among the metal oxides alone it was hardly better than predicting no change. Barriers for electrons failed the same check (1.6 eV off, no better than no change), and oxynitrides, the interface's own dipole and the other properties are unchecked.", "properties": {"barrier for holes": {"bar": "missed, with an error in a change of 0.63 eV, where 0.5 was allowed and predicting no change gives 1.03", "least_change_taken_as_resolved": "0.65 eV"}}, "failed": {"barrier for electrons": "an error in a change of 1.63 eV, against a bar of 0.50 and 1.60 for predicting no change"}}, "known_limit": "Against 12 measured cases on GaN and SiC, ten of this method's conduction edges were within about 0.8 eV, as often high as low. MgO's was about 3 eV too low, and that of an oxide of Al and Ti 1.5 eV too high. So a change in the barrier for electrons between insulators was no better than predicting none.", "caveats": ["By our own rule, a cell is partly crystallised if its cations' strongest Bragg peak is over half a perfect crystal's. Glassy ones have 0.15 to 0.4 of it, and some lie between.", "The hybrid's gaps of these glasses can miss those of real films by about 2 eV either way. Silica's is 9.9 eV against a measured 8.9 (Afanas'ev and Stesmans, 2000), and MgO's barriers on GaN are 2.3 eV for holes and 0.1 for electrons, against a measured 1.2 and 2.8 (Supardan and colleagues, 2019)."], "quench_ps": 13.8, "partly_crystallised": false, "strongest_bragg_peak_of_the_cations": 0.19, "barriers_ev": {"electrons": -0.792, "holes": 3.331}, "r2scan_gap_at_one_k_point_ev": 1.676, "largest_force_left_ev_angstrom": 0.285, "structure_from_learned_potential": {"lattice_angstrom": [[9.228, 5.328, 0.0], [-9.228, 5.328, 0.0], [0.0, 0.0, 45.506]], "sites_fractional": [["Si", 0.0, 0.5065, 0.6028], ["Si", 0.1698, 0.8388, 0.602], ["Si", 0.9953, 0.0041, 0.6028], ["Si", 0.1652, 0.3356, 0.6031], ["Si", 0.3339, 0.6674, 0.6025], ["Si", 0.3326, 0.1758, 0.6041], ["Si", 0.5018, 0.5048, 0.6013], ["Si", 0.668, 0.8347, 0.6023], ["Si", 0.4974, 0.0012, 0.6032], ["Si", 0.6664, 0.3364, 0.6027], ["Si", 0.8346, 0.6736, 0.6016], ["Si", 0.8299, 0.1708, 0.602], ["C", 0.1688, 0.6709, 0.5884], ["C", 0.3335, 0.0074, 0.5893], ["C", 0.1642, 0.1689, 0.5892], ["C", 0.3313, 0.5008, 0.5884], ["C", 0.5007, 0.8349, 0.5889], ["C", 0.4999, 0.3362, 0.5887], ["C", 0.6689, 0.6709, 0.5875], ["C", 0.831, 0.0036, 0.5882], ["C", 0.6637, 0.1682, 0.5886], ["C", 0.8328, 0.5047, 0.5886], ["C", 0.0021, 0.8396, 0.5886], ["C", 0.9996, 0.3377, 0.5892], ["Si", 0.1671, 0.6672, 0.5471], ["Si", 0.3334, 0.0018, 0.5475], ["Si", 0.1663, 0.1668, 0.5475], ["Si", 0.3324, 0.4999, 0.5471], ["Si", 0.5002, 0.8336, 0.5473], ["Si", 0.4998, 0.3333, 0.5473], ["Si", 0.6671, 0.6673, 0.5466], ["Si", 0.8327, 0.0005, 0.547], ["Si", 0.6658, 0.1666, 0.5472], ["Si", 0.833, 0.5008, 0.5472], ["Si", 0.0006, 0.8347, 0.5471], ["Si", 0.0002, 0.3343, 0.5474], ["C", 0.1667, 0.5, 0.5332], ["C", 0.3333, 0.8333, 0.5332], ["C", 0.1667, 1.0, 0.5332], ["C", 0.3333, 0.3333, 0.5332], ["C", 0.5, 0.6667, 0.5332], ["C", 0.5, 0.1667, 0.5332], ["C", 0.6667, 0.5, 0.5332], ["C", 0.8333, 0.8333, 0.5332], ["C", 0.6667, 1.0, 0.5332], ["C", 0.8333, 0.3333, 0.5332], ["C", 0.0, 0.6667, 0.5332], ["C", 0.0, 0.1667, 0.5332], ["Si", 0.1667, 0.5, 0.4916], ["Si", 0.3333, 0.8333, 0.4916], ["Si", 0.1667, 1.0, 0.4916], ["Si", 0.3333, 0.3333, 0.4916], ["Si", 0.5, 0.6667, 0.4916], ["Si", 0.5, 0.1667, 0.4916], ["Si", 0.6667, 0.5, 0.4916], ["Si", 0.8333, 0.8333, 0.4916], ["Si", 0.6667, 1.0, 0.4916], ["Si", 0.8333, 0.3333, 0.4916], ["Si", 0.0, 0.6667, 0.4916], ["Si", 0.0, 0.1667, 0.4916], ["C", 0.1667, 0.6667, 0.4777], ["C", 0.3333, 0.0, 0.4777], ["C", 0.1667, 0.1667, 0.4777], ["C", 0.3333, 0.5, 0.4777], ["C", 0.5, 0.8333, 0.4777], ["C", 0.5, 0.3333, 0.4777], ["C", 0.6667, 0.6667, 0.4777], ["C", 0.8333, 0.0, 0.4777], ["C", 0.6667, 0.1667, 0.4777], ["C", 0.8333, 0.5, 0.4777], ["C", 0.0, 0.8333, 0.4777], ["C", 0.0, 0.3333, 0.4777], ["Si", 0.1667, 0.6667, 0.4362], ["Si", 0.3333, 0.0, 0.4362], ["Si", 0.1667, 0.1667, 0.4362], ["Si", 0.3333, 0.5, 0.4362], ["Si", 0.5, 0.8333, 0.4362], ["Si", 0.5, 0.3333, 0.4362], ["Si", 0.6667, 0.6667, 0.4362], ["Si", 0.8333, 0.0, 0.4362], ["Si", 0.6667, 0.1667, 0.4362], ["Si", 0.8333, 0.5, 0.4362], ["Si", 0.0, 0.8333, 0.4362], ["Si", 0.0, 0.3333, 0.4362], ["C", 1.0, 0.5, 0.4225], ["C", 0.1667, 0.8333, 0.4225], ["C", 0.0, 0.0, 0.4225], ["C", 0.1667, 0.3333, 0.4225], ["C", 0.3333, 0.6667, 0.4225], ["C", 0.3333, 0.1667, 0.4225], ["C", 0.5, 0.5, 0.4225], ["C", 0.6667, 0.8333, 0.4225], ["C", 0.5, 1.0, 0.4225], ["C", 0.6667, 0.3333, 0.4225], ["C", 0.8333, 0.6667, 0.4225], ["C", 0.8333, 0.1667, 0.4225], ["Si", 1.0, 0.5, 0.3809], ["Si", 0.1667, 0.8333, 0.3809], ["Si", 0.0, 0.0, 0.3809], ["Si", 0.1667, 0.3333, 0.3809], ["Si", 0.3333, 0.6667, 0.3809], ["Si", 0.3333, 0.1667, 0.3809], ["Si", 0.5, 0.5, 0.3809], ["Si", 0.6667, 0.8333, 0.3809], ["Si", 0.5, 1.0, 0.3809], ["Si", 0.6667, 0.3333, 0.3809], ["Si", 0.8333, 0.6667, 0.3809], ["Si", 0.8333, 0.1667, 0.3809], ["C", 0.1667, 0.6667, 0.367], ["C", 0.3333, 0.0, 0.367], ["C", 0.1667, 0.1667, 0.367], ["C", 0.3333, 0.5, 0.367], ["C", 0.5, 0.8333, 0.367], ["C", 0.5, 0.3333, 0.367], ["C", 0.6667, 0.6667, 0.367], ["C", 0.8333, 0.0, 0.367], ["C", 0.6667, 0.1667, 0.367], ["C", 0.8333, 0.5, 0.367], ["C", 0.0, 0.8333, 0.367], ["C", 0.0, 0.3333, 0.367], ["H", 0.1667, 0.6667, 0.3435], ["H", 0.3333, 0.0, 0.3435], ["H", 0.1667, 0.1667, 0.3435], ["H", 0.3333, 0.5, 0.3435], ["H", 0.5, 0.8333, 0.3435], ["H", 0.5, 0.3333, 0.3435], ["H", 0.6667, 0.6667, 0.3435], ["H", 0.8333, 0.0, 0.3435], ["H", 0.6667, 0.1667, 0.3435], ["H", 0.8333, 0.5, 0.3435], ["H", 0.0, 0.8333, 0.3435], ["H", 0.0, 0.3333, 0.3435], ["Si", 0.9991, 0.5039, 0.9993], ["Si", 0.1613, 0.8319, 0.9983], ["Si", 1.0, 0.0022, 0.0001], ["Si", 0.1676, 0.3357, 0.0004], ["Si", 0.3336, 0.6686, 0.9996], ["Si", 0.3318, 0.1656, 0.9997], ["Si", 0.5024, 0.5039, 0.9998], ["Si", 0.6671, 0.8364, 0.9996], ["Si", 0.4999, 0.0001, 0.9996], ["Si", 0.6668, 0.3326, 0.0011], ["Si", 0.8331, 0.669, 1.0], ["Si", 0.835, 0.1697, 0.9997], ["C", 0.1655, 0.6687, 0.013], ["C", 0.33, 0.998, 0.0132], ["C", 0.1672, 0.1688, 0.0139], ["C", 0.3346, 0.501, 0.0138], ["C", 0.4999, 0.8344, 0.0137], ["C", 0.4991, 0.3344, 0.0132], ["C", 0.6672, 0.6684, 0.0139], ["C", 0.8341, 0.0031, 0.0136], ["C", 0.6678, 0.1667, 0.0143], ["C", 0.8331, 0.5021, 0.0139], ["C", 0.999, 0.8348, 0.0138], ["C", 0.0013, 0.3376, 0.0134], ["Si", 0.1664, 0.6673, 0.0548], ["Si", 0.3323, 0.9991, 0.0548], ["Si", 0.1669, 0.167, 0.0552], ["Si", 0.3337, 0.5001, 0.0552], ["Si", 0.5, 0.8336, 0.055], ["Si", 0.4995, 0.3334, 0.055], ["Si", 0.6668, 0.6669, 0.0552], ["Si", 0.8333, 0.0006, 0.055], ["Si", 0.667, 0.1663, 0.0553], ["Si", 0.8335, 0.5005, 0.0553], ["Si", 0.0, 0.8337, 0.0551], ["Si", 0.0002, 0.3343, 0.0551], ["C", 0.1667, 0.5, 0.069], ["C", 0.3333, 0.8333, 0.069], ["C", 0.1667, 1.0, 0.069], ["C", 0.3333, 0.3333, 0.069], ["C", 0.5, 0.6667, 0.069], ["C", 0.5, 0.1667, 0.069], ["C", 0.6667, 0.5, 0.069], ["C", 0.8333, 0.8333, 0.069], ["C", 0.6667, 1.0, 0.069], ["C", 0.8333, 0.3333, 0.069], ["C", 0.0, 0.6667, 0.069], ["C", 0.0, 0.1667, 0.069], ["Si", 0.1667, 0.5, 0.1107], ["Si", 0.3333, 0.8333, 0.1107], ["Si", 0.1667, 1.0, 0.1107], ["Si", 0.3333, 0.3333, 0.1107], ["Si", 0.5, 0.6667, 0.1107], ["Si", 0.5, 0.1667, 0.1107], ["Si", 0.6667, 0.5, 0.1107], ["Si", 0.8333, 0.8333, 0.1107], ["Si", 0.6667, 1.0, 0.1107], ["Si", 0.8333, 0.3333, 0.1107], ["Si", 0.0, 0.6667, 0.1107], ["Si", 0.0, 0.1667, 0.1107], ["C", 0.1667, 0.6667, 0.1245], ["C", 0.3333, 0.0, 0.1245], ["C", 0.1667, 0.1667, 0.1245], ["C", 0.3333, 0.5, 0.1245], ["C", 0.5, 0.8333, 0.1245], ["C", 0.5, 0.3333, 0.1245], ["C", 0.6667, 0.6667, 0.1245], ["C", 0.8333, 0.0, 0.1245], ["C", 0.6667, 0.1667, 0.1245], ["C", 0.8333, 0.5, 0.1245], ["C", 0.0, 0.8333, 0.1245], ["C", 0.0, 0.3333, 0.1245], ["Si", 0.1667, 0.6667, 0.166], ["Si", 0.3333, 0.0, 0.166], ["Si", 0.1667, 0.1667, 0.166], ["Si", 0.3333, 0.5, 0.166], ["Si", 0.5, 0.8333, 0.166], ["Si", 0.5, 0.3333, 0.166], ["Si", 0.6667, 0.6667, 0.166], ["Si", 0.8333, 0.0, 0.166], ["Si", 0.6667, 0.1667, 0.166], ["Si", 0.8333, 0.5, 0.166], ["Si", 0.0, 0.8333, 0.166], ["Si", 0.0, 0.3333, 0.166], ["C", 1.0, 0.5, 0.1797], ["C", 0.1667, 0.8333, 0.1797], ["C", 0.0, 0.0, 0.1797], ["C", 0.1667, 0.3333, 0.1797], ["C", 0.3333, 0.6667, 0.1797], ["C", 0.3333, 0.1667, 0.1797], ["C", 0.5, 0.5, 0.1797], ["C", 0.6667, 0.8333, 0.1797], ["C", 0.5, 1.0, 0.1797], ["C", 0.6667, 0.3333, 0.1797], ["C", 0.8333, 0.6667, 0.1797], ["C", 0.8333, 0.1667, 0.1797], ["Si", 1.0, 0.5, 0.2213], ["Si", 0.1667, 0.8333, 0.2213], ["Si", 0.0, 0.0, 0.2213], ["Si", 0.1667, 0.3333, 0.2213], ["Si", 0.3333, 0.6667, 0.2213], ["Si", 0.3333, 0.1667, 0.2213], ["Si", 0.5, 0.5, 0.2213], ["Si", 0.6667, 0.8333, 0.2213], ["Si", 0.5, 1.0, 0.2213], ["Si", 0.6667, 0.3333, 0.2213], ["Si", 0.8333, 0.6667, 0.2213], ["Si", 0.8333, 0.1667, 0.2213], ["C", 0.1667, 0.6667, 0.2352], ["C", 0.3333, 0.0, 0.2352], ["C", 0.1667, 0.1667, 0.2352], ["C", 0.3333, 0.5, 0.2352], ["C", 0.5, 0.8333, 0.2352], ["C", 0.5, 0.3333, 0.2352], ["C", 0.6667, 0.6667, 0.2352], ["C", 0.8333, 0.0, 0.2352], ["C", 0.6667, 0.1667, 0.2352], ["C", 0.8333, 0.5, 0.2352], ["C", 0.0, 0.8333, 0.2352], ["C", 0.0, 0.3333, 0.2352], ["H", 0.1667, 0.6667, 0.2587], ["H", 0.3333, 0.0, 0.2587], ["H", 0.1667, 0.1667, 0.2587], ["H", 0.3333, 0.5, 0.2587], ["H", 0.5, 0.8333, 0.2587], ["H", 0.5, 0.3333, 0.2587], ["H", 0.6667, 0.6667, 0.2587], ["H", 0.8333, 0.0, 0.2587], ["H", 0.6667, 0.1667, 0.2587], ["H", 0.8333, 0.5, 0.2587], ["H", 0.0, 0.8333, 0.2587], ["H", 0.0, 0.3333, 0.2587], ["O", 0.8248, 0.1798, 0.6379], ["O", 0.9033, 0.8535, 0.8614], ["O", 0.1056, 0.4556, 0.8637], ["Ga", 0.4613, 0.1488, 0.6917], ["O", 0.0657, 0.6349, 0.7378], ["O", 0.4735, 0.2861, 0.8781], ["Ge", 0.832, 0.8473, 0.6624], ["Ga", 0.4905, 0.1436, 0.9435], ["O", 0.155, 0.6932, 0.6857], ["Ga", 0.9558, 0.1858, 0.6647], ["Ge", 0.2818, 0.2926, 0.6671], ["O", 0.8308, 0.6716, 0.9635], ["Ga", 0.6642, 0.397, 0.894], ["Ga", 0.1758, 0.3398, 0.7374], ["O", 0.9842, 0.5077, 0.9628], ["O", 0.3418, 0.5203, 0.9074], ["O", 0.8378, 0.509, 0.919], ["Ga", 0.1526, 0.0129, 0.9362], ["Ge", 0.7059, 0.5489, 0.7713], ["Ge", 0.6232, 0.2306, 0.7834], ["O", 0.3294, 0.1941, 0.6404], ["O", 0.1761, 0.0507, 0.7927], ["O", 0.1911, 0.6997, 0.8008], ["Ga", 0.3328, 0.5075, 0.9459], ["O", 0.063, 0.1368, 0.7435], ["Ga", 0.2693, 0.9923, 0.7689], ["O", 0.328, 0.6559, 0.9645], ["O", 0.5542, 0.8628, 0.8015], ["O", 0.6763, 0.82, 0.6385], ["O", 0.2101, 0.9814, 0.8617], ["O", 0.4716, 0.0645, 0.7738], ["Ge", 0.0489, 0.832, 0.8738], ["O", 0.6838, 0.6751, 0.6833], ["Ga", 0.0335, 0.4997, 0.7028], ["O", 0.6329, 0.2669, 0.8208], ["O", 0.8552, 0.7021, 0.6382], ["O", 0.6661, 0.7079, 0.9065], ["O", 0.4894, 0.7958, 0.6837], ["O", 0.707, 0.5486, 0.8635], ["O", 0.307, 0.1748, 0.697], ["O", 0.0115, 0.6709, 0.8532], ["O", 0.4813, 0.988, 0.6386], ["O", 0.5034, 0.5122, 0.6361], ["O", 0.6632, 0.3202, 0.9656], ["O", 0.8063, 0.1439, 0.852], ["Ge", 0.0113, 0.6607, 0.9351], ["Ge", 0.9484, 0.3157, 0.7938], ["Ga", 0.4467, 0.7279, 0.8335], ["O", 0.1807, 0.4789, 0.7159], ["O", 0.596, 0.3608, 0.7665], ["O", 0.8535, 0.1873, 0.9636], ["Ge", 0.3758, 0.0975, 0.8801], ["O", 0.9954, 0.5201, 0.6382], ["Ga", 0.3471, 0.8282, 0.6602], ["O", 0.3322, 0.157, 0.9636], ["O", 0.2992, 0.839, 0.7522], ["O", 0.6295, 0.9456, 0.7364], ["O", 0.9701, 0.0046, 0.6389], ["O", 0.5075, 0.5214, 0.9627], ["O", 0.005, 0.1925, 0.8031], ["O", 0.1474, 0.9355, 0.7342], ["Ga", 0.9347, 0.3036, 0.8752], ["Ga", 0.0105, 0.1866, 0.9391], ["O", 0.8804, 0.553, 0.6875], ["O", 0.3666, 0.6591, 0.761], ["Ge", 0.1954, 0.8121, 0.7173], ["O", 0.0097, 0.0156, 0.9644], ["O", 0.9801, 0.8673, 0.6861], ["O", 0.5023, 0.0049, 0.9644], ["O", 0.3422, 0.6694, 0.6388], ["Ga", 0.8283, 0.5177, 0.8366], ["O", 0.6672, 0.3355, 0.6382], ["Ge", 0.0291, 0.0697, 0.7809], ["O", 0.9423, 0.2902, 0.9147], ["Ge", 0.4011, 0.5345, 0.7812], ["O", 0.8199, 0.5981, 0.801], ["O", 0.1339, 0.8218, 0.9619], ["O", 0.0206, 0.8188, 0.9128], ["Ge", 0.717, 0.5425, 0.7001], ["O", 0.8053, 0.9909, 0.6845], ["O", 0.1738, 0.8306, 0.6383], ["Ga", 0.4899, 0.8797, 0.7637], ["O", 0.6729, 0.8339, 0.9643], ["O", 0.8681, 0.9047, 0.7834], ["O", 0.1036, 0.199, 0.6875], ["O", 0.7831, 0.2301, 0.7741], ["O", 0.4958, 0.0439, 0.863], ["Ge", 0.6337, 0.9591, 0.6981], ["O", 0.7619, 0.6128, 0.7362], ["Ga", 0.8174, 0.3326, 0.9392], ["Ge", 0.6633, 0.1794, 0.8514], ["O", 0.9484, 0.4397, 0.8188], ["O", 0.6219, 0.1184, 0.689], ["O", 0.3312, 0.0378, 0.9166], ["O", 0.3301, 0.3764, 0.7617], ["O", 0.6196, 0.3506, 0.6955], ["Ga", 0.2339, 0.5874, 0.8922], ["O", 0.7823, 0.3605, 0.8668], ["O", 0.6363, 0.7623, 0.843], ["O", 0.1579, 0.3228, 0.6396], ["O", 0.0919, 0.4285, 0.7697], ["O", 0.1053, 0.1293, 0.9145], ["Ga", 0.0047, 0.6814, 0.6573], ["O", 0.5986, 0.6312, 0.7821], ["O", 0.6399, 0.2309, 0.9154], ["O", 0.3116, 0.7179, 0.8583], ["O", 0.9129, 0.3174, 0.6873], ["O", 0.3834, 0.4555, 0.6857], ["O", 0.1441, 0.6627, 0.9125], ["Ga", 0.4884, 0.629, 0.6645], ["Ge", 0.18, 0.6261, 0.7661], ["Ga", 0.7053, 0.8194, 0.8036], ["O", 0.344, 0.9415, 0.6946], ["Ga", 0.6852, 0.692, 0.9454], ["O", 0.1722, 0.3403, 0.9636], ["Ge", 0.7279, 0.7204, 0.8715], ["Ga", 0.1314, 0.6028, 0.8365], ["O", 0.3546, 0.5438, 0.8171], ["Ga", 0.1001, 0.0402, 0.7067], ["Ga", 0.7538, 0.3031, 0.6686]]}, "structure_after_r2scan": {"lattice_angstrom": [[9.228, 5.328, 0.0], [-9.228, 5.328, 0.0], [0.0, 0.0, 45.506]], "sites_fractional": [["Si", 0.9999, 0.5018, 0.6022], ["Si", 0.1691, 0.834, 0.6018], ["Si", 0.9959, 0.0006, 0.6027], ["Si", 0.1643, 0.3301, 0.6032], ["Si", 0.3334, 0.6631, 0.602], ["Si", 0.3328, 0.1711, 0.6035], ["Si", 0.501, 0.5, 0.6014], ["Si", 0.6677, 0.8299, 0.6023], ["Si", 0.4973, 0.9977, 0.6029], ["Si", 0.6666, 0.3321, 0.6025], ["Si", 0.8341, 0.6692, 0.6011], ["Si", 0.8291, 0.1656, 0.6014], ["C", 0.1683, 0.6669, 0.5881], ["C", 0.3331, 0.0032, 0.5893], ["C", 0.1643, 0.1652, 0.5892], ["C", 0.3307, 0.4962, 0.5887], ["C", 0.5008, 0.8317, 0.5891], ["C", 0.5002, 0.3327, 0.5887], ["C", 0.6677, 0.6663, 0.5876], ["C", 0.831, 0.9995, 0.5884], ["C", 0.6638, 0.1645, 0.5884], ["C", 0.8326, 0.501, 0.5885], ["C", 0.0018, 0.8362, 0.5888], ["C", 0.9992, 0.333, 0.5893], ["Si", 0.1671, 0.6666, 0.5469], ["Si", 0.3333, 0.001, 0.5473], ["Si", 0.1662, 0.1661, 0.5473], ["Si", 0.3322, 0.4989, 0.5471], ["Si", 0.5005, 0.8332, 0.5472], ["Si", 0.5, 0.3328, 0.5472], ["Si", 0.6669, 0.6664, 0.5466], ["Si", 0.8326, 0.9997, 0.5469], ["Si", 0.6657, 0.1659, 0.547], ["Si", 0.8328, 0.5002, 0.547], ["Si", 0.0007, 0.8343, 0.547], ["Si", 0.0004, 0.3336, 0.5473], ["C", 0.1667, 0.5, 0.5332], ["C", 0.3333, 0.8333, 0.5332], ["C", 0.1667, 1.0, 0.5332], ["C", 0.3333, 0.3333, 0.5332], ["C", 0.5, 0.6667, 0.5332], ["C", 0.5, 0.1667, 0.5332], ["C", 0.6667, 0.5, 0.5332], ["C", 0.8333, 0.8333, 0.5332], ["C", 0.6667, 1.0, 0.5332], ["C", 0.8333, 0.3333, 0.5332], ["C", 0.0, 0.6667, 0.5332], ["C", 0.0, 0.1667, 0.5332], ["Si", 0.1667, 0.5, 0.4916], ["Si", 0.3333, 0.8333, 0.4916], ["Si", 0.1667, 1.0, 0.4916], ["Si", 0.3333, 0.3333, 0.4916], ["Si", 0.5, 0.6667, 0.4916], ["Si", 0.5, 0.1667, 0.4916], ["Si", 0.6667, 0.5, 0.4916], ["Si", 0.8333, 0.8333, 0.4916], ["Si", 0.6667, 1.0, 0.4916], ["Si", 0.8333, 0.3333, 0.4916], ["Si", 0.0, 0.6667, 0.4916], ["Si", 0.0, 0.1667, 0.4916], ["C", 0.1667, 0.6667, 0.4777], ["C", 0.3333, 0.0, 0.4777], ["C", 0.1667, 0.1667, 0.4777], ["C", 0.3333, 0.5, 0.4777], ["C", 0.5, 0.8333, 0.4777], ["C", 0.5, 0.3333, 0.4777], ["C", 0.6667, 0.6667, 0.4777], ["C", 0.8333, 0.0, 0.4777], ["C", 0.6667, 0.1667, 0.4777], ["C", 0.8333, 0.5, 0.4777], ["C", 0.0, 0.8333, 0.4777], ["C", 0.0, 0.3333, 0.4777], ["Si", 0.1667, 0.6667, 0.4362], ["Si", 0.3333, 0.0, 0.4362], ["Si", 0.1667, 0.1667, 0.4362], ["Si", 0.3333, 0.5, 0.4362], ["Si", 0.5, 0.8333, 0.4362], ["Si", 0.5, 0.3333, 0.4362], ["Si", 0.6667, 0.6667, 0.4362], ["Si", 0.8333, 0.0, 0.4362], ["Si", 0.6667, 0.1667, 0.4362], ["Si", 0.8333, 0.5, 0.4362], ["Si", 0.0, 0.8333, 0.4362], ["Si", 0.0, 0.3333, 0.4362], ["C", 1.0, 0.5, 0.4225], ["C", 0.1667, 0.8333, 0.4225], ["C", 0.0, 0.0, 0.4225], ["C", 0.1667, 0.3333, 0.4225], ["C", 0.3333, 0.6667, 0.4225], ["C", 0.3333, 0.1667, 0.4225], ["C", 0.5, 0.5, 0.4225], ["C", 0.6667, 0.8333, 0.4225], ["C", 0.5, 1.0, 0.4225], ["C", 0.6667, 0.3333, 0.4225], ["C", 0.8333, 0.6667, 0.4225], ["C", 0.8333, 0.1667, 0.4225], ["Si", 1.0, 0.5, 0.3809], ["Si", 0.1667, 0.8333, 0.3809], ["Si", 0.0, 0.0, 0.3809], ["Si", 0.1667, 0.3333, 0.3809], ["Si", 0.3333, 0.6667, 0.3809], ["Si", 0.3333, 0.1667, 0.3809], ["Si", 0.5, 0.5, 0.3809], ["Si", 0.6667, 0.8333, 0.3809], ["Si", 0.5, 1.0, 0.3809], ["Si", 0.6667, 0.3333, 0.3809], ["Si", 0.8333, 0.6667, 0.3809], ["Si", 0.8333, 0.1667, 0.3809], ["C", 0.1667, 0.6667, 0.367], ["C", 0.3333, 0.0, 0.367], ["C", 0.1667, 0.1667, 0.367], ["C", 0.3333, 0.5, 0.367], ["C", 0.5, 0.8333, 0.367], ["C", 0.5, 0.3333, 0.367], ["C", 0.6667, 0.6667, 0.367], ["C", 0.8333, 0.0, 0.367], ["C", 0.6667, 0.1667, 0.367], ["C", 0.8333, 0.5, 0.367], ["C", 0.0, 0.8333, 0.367], ["C", 0.0, 0.3333, 0.367], ["H", 0.1667, 0.6667, 0.3435], ["H", 0.3333, 0.0, 0.3435], ["H", 0.1667, 0.1667, 0.3435], ["H", 0.3333, 0.5, 0.3435], ["H", 0.5, 0.8333, 0.3435], ["H", 0.5, 0.3333, 0.3435], ["H", 0.6667, 0.6667, 0.3435], ["H", 0.8333, 0.0, 0.3435], ["H", 0.6667, 0.1667, 0.3435], ["H", 0.8333, 0.5, 0.3435], ["H", 0.0, 0.8333, 0.3435], ["H", 0.0, 0.3333, 0.3435], ["Si", 0.9998, 0.5027, 0.9994], ["Si", 0.1619, 0.8307, 0.9988], ["Si", 0.9995, 0.0006, 0.0002], ["Si", 0.1674, 0.3336, 0.0006], ["Si", 0.3331, 0.6674, 0.9997], ["Si", 0.332, 0.1641, 0.9997], ["Si", 0.5013, 0.5015, 0.9999], ["Si", 0.6677, 0.8337, 0.9991], ["Si", 0.5002, 0.9977, 1.0], ["Si", 0.6662, 0.3305, 0.001], ["Si", 0.8337, 0.6661, 0.0004], ["Si", 0.8341, 0.1677, 0.0], ["C", 0.1657, 0.6674, 0.0131], ["C", 0.3306, 0.9969, 0.0132], ["C", 0.167, 0.1671, 0.0138], ["C", 0.3343, 0.4998, 0.0136], ["C", 0.5007, 0.832, 0.0134], ["C", 0.4991, 0.3332, 0.013], ["C", 0.6676, 0.6662, 0.0135], ["C", 0.8332, 0.0008, 0.0134], ["C", 0.6674, 0.1652, 0.0144], ["C", 0.8332, 0.5, 0.0138], ["C", 0.9985, 0.8331, 0.0137], ["C", 0.0013, 0.3361, 0.0133], ["Si", 0.1664, 0.667, 0.0549], ["Si", 0.3322, 0.9987, 0.0549], ["Si", 0.1669, 0.1667, 0.0553], ["Si", 0.3336, 0.4998, 0.0552], ["Si", 0.5002, 0.8331, 0.0549], ["Si", 0.4995, 0.3332, 0.0551], ["Si", 0.6668, 0.6665, 0.0552], ["Si", 0.8329, 0.0, 0.055], ["Si", 0.667, 0.166, 0.0554], ["Si", 0.8335, 0.4999, 0.0553], ["Si", 0.9998, 0.8334, 0.0552], ["Si", 0.0002, 0.3342, 0.0551], ["C", 0.1667, 0.5, 0.069], ["C", 0.3333, 0.8333, 0.069], ["C", 0.1667, 1.0, 0.069], ["C", 0.3333, 0.3333, 0.069], ["C", 0.5, 0.6667, 0.069], ["C", 0.5, 0.1667, 0.069], ["C", 0.6667, 0.5, 0.069], ["C", 0.8333, 0.8333, 0.069], ["C", 0.6667, 1.0, 0.069], ["C", 0.8333, 0.3333, 0.069], ["C", 0.0, 0.6667, 0.069], ["C", 0.0, 0.1667, 0.069], ["Si", 0.1667, 0.5, 0.1107], ["Si", 0.3333, 0.8333, 0.1107], ["Si", 0.1667, 1.0, 0.1107], ["Si", 0.3333, 0.3333, 0.1107], ["Si", 0.5, 0.6667, 0.1107], ["Si", 0.5, 0.1667, 0.1107], ["Si", 0.6667, 0.5, 0.1107], ["Si", 0.8333, 0.8333, 0.1107], ["Si", 0.6667, 1.0, 0.1107], ["Si", 0.8333, 0.3333, 0.1107], ["Si", 0.0, 0.6667, 0.1107], ["Si", 0.0, 0.1667, 0.1107], ["C", 0.1667, 0.6667, 0.1245], ["C", 0.3333, 0.0, 0.1245], ["C", 0.1667, 0.1667, 0.1245], ["C", 0.3333, 0.5, 0.1245], ["C", 0.5, 0.8333, 0.1245], ["C", 0.5, 0.3333, 0.1245], ["C", 0.6667, 0.6667, 0.1245], ["C", 0.8333, 0.0, 0.1245], ["C", 0.6667, 0.1667, 0.1245], ["C", 0.8333, 0.5, 0.1245], ["C", 0.0, 0.8333, 0.1245], ["C", 0.0, 0.3333, 0.1245], ["Si", 0.1667, 0.6667, 0.166], ["Si", 0.3333, 0.0, 0.166], ["Si", 0.1667, 0.1667, 0.166], ["Si", 0.3333, 0.5, 0.166], ["Si", 0.5, 0.8333, 0.166], ["Si", 0.5, 0.3333, 0.166], ["Si", 0.6667, 0.6667, 0.166], ["Si", 0.8333, 0.0, 0.166], ["Si", 0.6667, 0.1667, 0.166], ["Si", 0.8333, 0.5, 0.166], ["Si", 0.0, 0.8333, 0.166], ["Si", 0.0, 0.3333, 0.166], ["C", 1.0, 0.5, 0.1797], ["C", 0.1667, 0.8333, 0.1797], ["C", 0.0, 0.0, 0.1797], ["C", 0.1667, 0.3333, 0.1797], ["C", 0.3333, 0.6667, 0.1797], ["C", 0.3333, 0.1667, 0.1797], ["C", 0.5, 0.5, 0.1797], ["C", 0.6667, 0.8333, 0.1797], ["C", 0.5, 1.0, 0.1797], ["C", 0.6667, 0.3333, 0.1797], ["C", 0.8333, 0.6667, 0.1797], ["C", 0.8333, 0.1667, 0.1797], ["Si", 1.0, 0.5, 0.2213], ["Si", 0.1667, 0.8333, 0.2213], ["Si", 0.0, 0.0, 0.2213], ["Si", 0.1667, 0.3333, 0.2213], ["Si", 0.3333, 0.6667, 0.2213], ["Si", 0.3333, 0.1667, 0.2213], ["Si", 0.5, 0.5, 0.2213], ["Si", 0.6667, 0.8333, 0.2213], ["Si", 0.5, 1.0, 0.2213], ["Si", 0.6667, 0.3333, 0.2213], ["Si", 0.8333, 0.6667, 0.2213], ["Si", 0.8333, 0.1667, 0.2213], ["C", 0.1667, 0.6667, 0.2352], ["C", 0.3333, 0.0, 0.2352], ["C", 0.1667, 0.1667, 0.2352], ["C", 0.3333, 0.5, 0.2352], ["C", 0.5, 0.8333, 0.2352], ["C", 0.5, 0.3333, 0.2352], ["C", 0.6667, 0.6667, 0.2352], ["C", 0.8333, 0.0, 0.2352], ["C", 0.6667, 0.1667, 0.2352], ["C", 0.8333, 0.5, 0.2352], ["C", 0.0, 0.8333, 0.2352], ["C", 0.0, 0.3333, 0.2352], ["H", 0.1667, 0.6667, 0.2587], ["H", 0.3333, 0.0, 0.2587], ["H", 0.1667, 0.1667, 0.2587], ["H", 0.3333, 0.5, 0.2587], ["H", 0.5, 0.8333, 0.2587], ["H", 0.5, 0.3333, 0.2587], ["H", 0.6667, 0.6667, 0.2587], ["H", 0.8333, 0.0, 0.2587], ["H", 0.6667, 0.1667, 0.2587], ["H", 0.8333, 0.5, 0.2587], ["H", 0.0, 0.8333, 0.2587], ["H", 0.0, 0.3333, 0.2587], ["O", 0.8228, 0.1661, 0.6379], ["O", 0.9161, 0.8001, 0.8619], ["O", 0.1073, 0.4302, 0.8629], ["Ga", 0.4614, 0.1309, 0.6904], ["O", 0.0511, 0.6071, 0.736], ["O", 0.4709, 0.2437, 0.8751], ["Ge", 0.8312, 0.834, 0.6621], ["Ga", 0.4878, 0.1371, 0.9446], ["O", 0.1548, 0.6721, 0.6842], ["Ga", 0.9629, 0.17, 0.6634], ["Ge", 0.2827, 0.2799, 0.6672], ["O", 0.8323, 0.6623, 0.963], ["Ga", 0.6583, 0.3662, 0.8922], ["Ga", 0.1648, 0.3018, 0.734], ["O", 0.9862, 0.5083, 0.9623], ["O", 0.3342, 0.5273, 0.9079], ["O", 0.8344, 0.4948, 0.918], ["Ga", 0.1482, 0.0016, 0.9361], ["Ge", 0.6939, 0.4908, 0.7705], ["Ge", 0.6128, 0.173, 0.7848], ["O", 0.3292, 0.1858, 0.64], ["O", 0.1712, 0.0041, 0.7916], ["O", 0.1783, 0.6437, 0.7939], ["Ga", 0.3294, 0.5063, 0.9464], ["O", 0.0556, 0.0966, 0.7428], ["Ga", 0.2593, 0.9326, 0.7697], ["O", 0.3242, 0.6545, 0.9644], ["O", 0.5554, 0.8133, 0.7998], ["O", 0.6773, 0.8117, 0.6386], ["O", 0.2123, 0.9283, 0.8636], ["O", 0.4597, 0.0046, 0.7765], ["Ge", 0.0599, 0.7714, 0.8779], ["O", 0.6819, 0.6585, 0.6836], ["Ga", 0.0229, 0.4841, 0.7014], ["O", 0.6216, 0.2084, 0.8219], ["O", 0.8545, 0.6947, 0.638], ["O", 0.6621, 0.6721, 0.9053], ["O", 0.4896, 0.781, 0.6833], ["O", 0.7024, 0.5098, 0.862], ["O", 0.3045, 0.1555, 0.6957], ["O", 0.0143, 0.6288, 0.8487], ["O", 0.4829, 0.9858, 0.6386], ["O", 0.5005, 0.5013, 0.6365], ["O", 0.6622, 0.3171, 0.9653], ["O", 0.8107, 0.1095, 0.8546], ["Ge", 0.9847, 0.6546, 0.938], ["Ge", 0.9393, 0.2617, 0.7933], ["Ga", 0.4509, 0.6835, 0.8322], ["O", 0.1704, 0.4681, 0.7208], ["O", 0.5876, 0.3017, 0.7661], ["O", 0.8518, 0.184, 0.9638], ["Ge", 0.3743, 0.0568, 0.8808], ["O", 0.9954, 0.5106, 0.6376], ["Ga", 0.3495, 0.82, 0.6587], ["O", 0.3321, 0.154, 0.9635], ["O", 0.2997, 0.7966, 0.7478], ["O", 0.6278, 0.917, 0.7362], ["O", 0.9715, 0.001, 0.6394], ["O", 0.5046, 0.5182, 0.9624], ["O", 0.9954, 0.1381, 0.8027], ["O", 0.1517, 0.9092, 0.7336], ["Ga", 0.9405, 0.2766, 0.8754], ["Ga", 0.0138, 0.18, 0.94], ["O", 0.8781, 0.5413, 0.6863], ["O", 0.3698, 0.6186, 0.7593], ["Ge", 0.195, 0.7871, 0.7156], ["O", 0.0077, 0.0122, 0.9643], ["O", 0.9819, 0.8543, 0.6852], ["O", 0.5027, 0.9994, 0.9648], ["O", 0.3405, 0.6612, 0.6383], ["Ga", 0.8305, 0.4796, 0.8363], ["O", 0.6688, 0.3253, 0.6381], ["Ge", 0.024, 0.0215, 0.7798], ["O", 0.9466, 0.2824, 0.9151], ["Ge", 0.3948, 0.4894, 0.7796], ["O", 0.8107, 0.5419, 0.7996], ["O", 0.1325, 0.8173, 0.9622], ["O", 0.0034, 0.8062, 0.9152], ["Ge", 0.71, 0.5179, 0.6986], ["O", 0.8079, 0.9758, 0.6846], ["O", 0.1729, 0.8225, 0.6383], ["Ga", 0.4846, 0.8317, 0.7629], ["O", 0.6771, 0.8271, 0.9635], ["O", 0.8649, 0.8537, 0.7811], ["O", 0.1067, 0.193, 0.6906], ["O", 0.771, 0.1718, 0.7749], ["O", 0.5024, 0.0037, 0.8678], ["Ge", 0.6356, 0.9401, 0.6984], ["O", 0.7426, 0.5658, 0.736], ["Ga", 0.8163, 0.3218, 0.9394], ["Ge", 0.664, 0.1392, 0.8536], ["O", 0.9429, 0.3872, 0.8179], ["O", 0.6248, 0.0998, 0.6894], ["O", 0.3282, 0.0215, 0.9181], ["O", 0.3223, 0.3377, 0.7578], ["O", 0.6109, 0.3283, 0.6939], ["Ga", 0.224, 0.5812, 0.8892], ["O", 0.7815, 0.3259, 0.8667], ["O", 0.6424, 0.7215, 0.8419], ["O", 0.1527, 0.3074, 0.6403], ["O", 0.0771, 0.3701, 0.768], ["O", 0.108, 0.1241, 0.9147], ["Ga", 0.0035, 0.6701, 0.6566], ["O", 0.5905, 0.5757, 0.7825], ["O", 0.6382, 0.2145, 0.9164], ["O", 0.3104, 0.6873, 0.8532], ["O", 0.916, 0.3024, 0.686], ["O", 0.3739, 0.4434, 0.6861], ["O", 0.1229, 0.6709, 0.9034], ["Ga", 0.4887, 0.6172, 0.6649], ["Ge", 0.1709, 0.5674, 0.7585], ["Ga", 0.7047, 0.7685, 0.8021], ["O", 0.3425, 0.9243, 0.693], ["Ga", 0.6805, 0.6808, 0.9447], ["O", 0.1721, 0.3374, 0.9636], ["Ge", 0.7378, 0.6867, 0.8713], ["Ga", 0.131, 0.5601, 0.8308], ["O", 0.3473, 0.5005, 0.8154], ["Ga", 0.1031, 0.0195, 0.7071], ["Ga", 0.7528, 0.2681, 0.6649]]}, "definitions": "The barrier for holes is the channel's valence edge less the insulator's, and that for electrons is the insulator's conduction edge less the channel's. By our own rule, the glass's valence edge passes over one filled level for every 20 anions, which in oxides usually puts it 0.2 to 0.7 eV under the highest, and with nitrogen can put it further. Its conduction edge passes over up to as many empty levels that are spread over fewer than ten atoms.", "run_times": ["r²SCAN and HSE06 on the channel's crystal (8 atoms): 8 s on 16 vCPUs (Intel Xeon).", "melt, quench and vibrations of the glass with PET-MAD, 6 runs (116 atoms): 2,116 to 2,447 s each on 4 vCPUs (AMD EPYC).", "r²SCAN relaxation of the glass in the DFT code, 6 runs (116 atoms): 174 to 456 s each on 16 vCPUs (AMD EPYC, Intel Xeon).", "levels of the glass in the DFT code, once with HSE06 and twice with dielectric-dependent PBE0, 6 runs (116 atoms): 401 to 1,393 s each on 16 vCPUs (AMD EPYC).", "melt and quench of the insulator on the channel with PET-MAD, 10 runs (288 atoms): 1,016 to 2,213 s each on 16 vCPUs (AMD EPYC).", "r²SCAN relaxation of the stack in the DFT code, 10 runs (384 atoms): 258 to 813 s each on 16 vCPUs (Intel Xeon)."]}